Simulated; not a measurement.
{"formula": "La6RuIr2Pd", "space_group": "R3", "property": "optical response and colour of a metal", "method": {"name": "r²SCAN", "program": "dft", "known_error": "In our tests on 21 metals, its reflectance near 633 nm missed the measured one by 4 percentage points in the median, but by 19 to 28 in copper, TiN and AuAl₂, and in an earlier test by 38 in VN."}, "notes": ["The spectrum is that of independent particles, without local fields or spin–orbit coupling. The free electrons' damping isn't calculated, but taken as 0.1 eV. The transitions between bands are smeared by 0.1 eV, and their lifetimes, which would smooth peaks and dips, are left out.", "A reflectance is a flat surface's at normal incidence, and the colour is that of its mirror reflection in daylight. They and ε are means over polarisations. The film is free-standing and has that mean ε, and the sunlight is AM1.5G. The sphere is far smaller than the wavelength, and a value for a range is a mean over photon energy. The dip is the lowest clear local minimum from 390 to 750 nm, and its place is only rough.", "r²SCAN misplaces the f levels of La, so the transitions from or to them are unreliable.", "The lowest plasmon is taken as the first energy at which ε₁ rises through zero with an ε₂ under 2, or under 5 if that zero is sharp. The strongest peak of energy loss can lie far higher. Over 8 eV ε₁ often grazes zero, so the plasmon can be many eV wide, and another zero could have counted. Its energy hasn't been tested against measurement."], "structure": {"cell": {"a": 7.235, "c": 19.87}, "sites": [["La", "9b", -0.0014, 0.6537, 0], ["La", "9b", 0.0009, 0.3435, 0.1713], ["Ru", "3a", 0, 0, 0.5886], ["Ir", "3a", 0, 0, 0.2476], ["Ir", "3a", 0, 0, 0.752], ["Pd", "3a", 0, 0, 0.0884]], "relaxed_in": "r²SCAN", "starting_structure": "a calculated one from the Alexandria database"}, "values": {"unscreened_plasma_energy_of_free_electrons_eV": 2.4, "least_unscreened_plasma_energy_over_polarisations_eV": 2.23, "polarisation_of_plasmon_and_onset": "along c", "lowest_plasmon_eV": 10.24, "interband_onset_eV": null, "reflectance_percent": {"450 nm": 50, "550 nm": 48, "633 nm": 48, "650 nm": 48}, "permittivity_at_633_nm": {"ε1": 4.0, "ε2": 18}, "dip_in_reflectance": {"wavelength_nm": 560, "reflectance_percent": 48}, "interband_ε2": {"0.5 eV": 45, "0.75 eV": 33, "1 eV": 30, "1.25 eV": 27, "1.5 eV": 23, "2 eV": 17, "3 eV": 15, "5 eV": 7.0}, "colour_CIELAB": {"L*": 75, "a*": 0, "b*": -1, "C*": 1}, "sunlight_absorbed_by_an_opaque_piece_percent": 47, "daylight_through_a_10_nm_film_percent": 25, "width_of_hyperbolic_range_eV": 0.0, "absorption_of_a_small_sphere_in_water_um2_per_um3": {"400 to 700 nm": 14, "700 to 1350 nm": 5.8}, "mean_interband_ε2_from_800_to_2500_nm": 30}, "ground_state": {"method": "r²SCAN", "program": "dft", "energy_above_hull_meV_per_atom": 39, "magnetic_order": "none"}, "notes_on_the_results": {"notes": ["The free electrons' plasma energy is 2.40 eV (2.2 across c and 2.7 along c). The plasmon is given for light polarised along c, where the crystal conducts best. That polarisation's ε₁ first rises through zero at 0.64 eV, but with an ε₂ of 33 that is too damped to count as a plasmon. The lowest zero that is sharp, or has little loss, is the plasmon at 10.24 eV.", "For light polarised along c, the ε₂ of the transitions between bands is already over 1 at 0.3 eV, the lowest energy that is looked at, so no onset is given. A clear window, in which it stays under 1 just above the plasmon, is looked for only where the plasmon lies under 5 eV.", "At 633 nm, depending on the polarisation, it reflects 46% across c and 52% along c, a contrast of 7 points by the unrounded values.", "The absorption of a small sphere of it in water has no strong, clear peak between 0.5 and 5 eV, but rises to 77 μm² per μm³ by 5 eV. The sphere's plasmon needs ε₁ near −3.5 and a small ε₂.", "From 2.35 eV to 3.22 eV, ε₁ is negative for one polarisation and positive for another, and that is the widest of several such stretches. But to count as hyperbolic it has to be larger in size than ε₂ in both, and no such range is 0.05 eV wide. Within that stretch it comes nearest at 2.72 eV, where ε is 3.8 + 15i across c and −4.4 + 18i along c."]}, "run_times": {"this_property": ["r²SCAN single point with independent-particle optics (10 atoms, 6×6×6 k-mesh, 242 bands, k·p interpolation between the k-points): 5.0 min on 4 vCPUs (AMD EPYC)."]}}